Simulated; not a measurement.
{"formula": "Sc3Pt4Ga4", "space_group": "Immm", "property": "Bader charges", "method": {"name": "r²SCAN, with Bader's analysis of the density", "program": "our DFT code", "known_error": "In our tests on over 100 crystals, our DFT code's and VASP's mean charges of an element differed by 0.01 e in the median, and by about 0.3 e at most, in perchlorates, where our DFT code's match a calculation with all the electrons."}, "notes": ["Sites are numbered by element in the order of the structure's list, and are given only where an element's atoms differ by 0.05 e or more.", "A Bader charge is not an oxidation state: in a salt it's usually smaller, and in an alloy it also counts how the atoms share the space.", "Our own script averages the atoms' charges, and gives any maximum of the density on a bond between two like atoms of a non-metal or metalloid to those atoms.", "Electrons between the atoms, as in an electride, count as an atom's unless the density has a maximum there.", "The values leave out spin–orbit coupling."], "values": {"mean_charges_e": {"Sc": 1.68, "Pt": -1.66, "Ga": 0.4}, "charges_of_unlike_sites_e": {"Pt1": -1.72, "Pt2": -1.6}, "mean_basin_volumes_Å3": {"Sc": 11.0, "Pt": 25.4, "Ga": 14.5}}, "structure": {"cell": {"a": 3.611, "b": 7.374, "c": 14.453}, "sites": [["Sc", "2a", 0, 0, 0], ["Sc", "4j", 0.5, 0, 0.3858], ["Pt", "4h", 0, 0.1997, 0.5], ["Pt", "4i", 0, 0, 0.2282], ["Ga", "8l", 0, 0.2944, 0.3321]], "relaxed_in": "r²SCAN", "starting_structure": "a calculated one from the Alexandria database"}, "ground_state": {"method": "r²SCAN", "program": "our DFT code", "energy_above_hull_meV_per_atom": 93, "magnetic_order": "none"}, "run_times": {"this_property": ["Our DFT code, r²SCAN single point with Bader charges (11 atoms, 540 k-points): 16 s on 16 vCPUs (AMD EPYC)."]}}